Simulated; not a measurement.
{"formula": "V6RhIr", "space_group": "Pm-3", "property": "Mössbauer parameters", "of": {"nucleus": "193Ir"}, "method": {"name": "r²SCAN", "program": "dft", "known_error": "In our tests its isomer shifts missed 7 measured ones by 0.12 mm/s on average, of a range of 2.5, but none was in an alloy."}, "notes": ["The parameters are for atoms at rest. They are calculated with harder PAW data than usual. Velocities are for the γ ray of 73 keV.", "The isomer shift is against Ir metal, from the density at the nucleus by a straight line that is fitted to the measured shifts of 7 sites. So few sites make the known error itself unsure, and five of them are complex ions, which we calculated in salts of our own choice.", "The values leave out spin–orbit coupling."], "structure": {"cell": {"a": 4.752}, "sites": [["V", "6f", 0.25, 0, 0.5], ["Rh", "1a", 0, 0, 0], ["Ir", "1b", 0.5, 0.5, 0.5]], "relaxed_in": "r²SCAN", "starting_structure": "a calculated one from the Open Quantum Materials Database"}, "values": {"sites": {"Ir": {"isomer_shift_mm_per_s": 2.42, "quadrupole_splitting_mm_per_s": 0}}}, "ground_state": {"method": "r²SCAN", "program": "dft", "energy_above_hull_meV_per_atom": 1, "magnetic_order": "none"}, "notes_on_the_results": {"notes": ["By Löwdin's projections, Ir's d orbitals hold 7.87 electrons. These counts move charge from anions to cations, so they compare only between sites with like neighbours, and to about 0.03 electron."]}, "run_times": {"this_property": ["r²SCAN single point with electric field gradients (8 atoms, 3,456 k-points, 800 eV cutoff): 23 s on 16 vCPUs (AMD EPYC).", "r²SCAN single point with electric field gradients (8 atoms, 2,000 k-points, 800 eV cutoff): 40 s on 4 vCPUs (AMD EPYC).", "r²SCAN single point (8 atoms, 864 k-points): 15 s on 4 vCPUs (AMD EPYC).", "Together these used 9.8 vCPU-minutes."]}}